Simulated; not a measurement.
{"material": "amorphous Tm₀.₈Ta₀.₂O₁.₇ on monolayer MoS₂", "family": "amorphous insulators on monolayer channels", "design": {"channel": "MoS2", "host": "Tm", "guest": "Ta", "share": 0.2, "nitrogen": 0}, "what": "one cell of amorphous Tm₀.₈Ta₀.₂O₁.₇", "formula": "Ta7Tm29O61", "method": "Quenched from the melt with the learned potential PET-MAD, which also gave the vibrations, and relaxed with its cell in r²SCAN (our DFT code). The gap with vibrations is from one snapshot, so its difference from the gap at rest is noisy. A gap is at Γ. It passes over one filled level for every 20 anions, and up to as many empty ones that are spread over fewer than ten atoms. The optical permittivity is from r²SCAN in VASP.", "check_against_measurements": {"summary": "This method failed its check, against 20 barriers for holes by photoemission on MoS₂ and WS₂ of one or more layers. A change of insulator was 1.31 eV off (root mean square), where 0.5 was allowed and predicting no change gives 1.28. The values were 1.0 eV off, and the worst, one each of TiO₂ and ZnO, 2.5 eV. Three changes of channel on silica were 0.95 eV off, against 0.57. Six conduction edges by internal photoemission were from 0.4 eV too low to 1.4 eV too high. These figures are from before hydrogen was tethered to the anions in the melt. The channel's gap, which the barrier for electrons subtracts, is unchecked, as are the density, the permittivity and the bonds.", "properties": {}}, "known_limit": "Where our DFT code holds a lanthanide's 4f shell in the core, it uses pslibrary's PAW files with an added f projector. That projector was set by agreement with VASP, so a repeat in VASP isn't wholly independent.", "caveats": ["The learned potential treated Tm as Lu. DFT has Tm with its 4f shell in the core, so the edges leave out any 4f levels.", "By our own rule, a cell is partly crystallised if its cations' strongest Bragg peak is over half a perfect crystal's. Glassy ones have 0.15 to 0.4 of it, and some lie between.", "The hybrid's gaps of these glasses can miss those of real films by about 2 eV either way. Silica's is 9.9 eV against a measured 8.9 (Afanas'ev and Stesmans, 2000)."], "quench_ps": 13.8, "partly_crystallised": false, "density_g_cm3": 9.118, "optical_permittivity_zz": 3.99, "gap_ev": {"r2scan": 4.245, "hse06": 5.33, "dielectric_dependent_pbe0": 6.099, "dielectric_dependent_pbe0_with_vibrations": 5.983}, "cations": {"Ta": {"anions_around": 5.714, "median_bond_angstrom": 1.968}, "Tm": {"anions_around": 6.69, "median_bond_angstrom": 2.259}}, "largest_force_left_ev_angstrom": 0.015, "structure_from_learned_potential": {"lattice_angstrom": [[10.968, 0.0, 0.0], [0.0, 10.968, 0.0], [0.0, 0.0, 10.968]], "sites_fractional": [["Tm", 0.239, 0.5472, 0.184], ["O", 0.5644, 0.7992, 0.0054], ["Tm", 0.7279, 0.6109, 0.9067], ["O", 0.1576, 0.9367, 0.6324], ["O", 0.057, 0.4394, 0.5572], ["O", 0.7761, 0.9846, 0.0708], ["Tm", 0.9036, 0.8234, 0.4494], ["Ta", 0.649, 0.7464, 0.6647], ["Tm", 0.0808, 0.071, 0.4881], ["Tm", 0.0557, 0.5534, 0.4096], ["Tm", 0.63, 0.4652, 0.6281], ["Tm", 0.8703, 0.8988, 0.9286], ["Tm", 0.1097, 0.0501, 0.7987], ["O", 0.2171, 0.1976, 0.1925], ["O", 0.8935, 0.0182, 0.5724], ["O", 0.585, 0.548, 0.0285], ["Tm", 0.405, 0.0515, 0.2985], ["O", 0.1065, 0.418, 0.0875], ["Ta", 0.8114, 0.1309, 0.6881], ["O", 0.251, 0.0194, 0.4182], ["O", 0.7232, 0.837, 0.5378], ["O", 0.3114, 0.4298, 0.7564], ["O", 0.064, 0.3943, 0.8063], ["O", 0.2051, 0.6576, 0.3457], ["Tm", 0.9282, 0.0238, 0.202], ["O", 0.005, 0.1993, 0.3562], ["Tm", 0.4605, 0.9159, 0.8666], ["Tm", 0.3564, 0.6118, 0.7399], ["O", 0.0952, 0.1719, 0.6521], ["Tm", 0.6853, 0.0101, 0.4153], ["O", 0.4883, 0.2145, 0.2216], ["O", 0.6404, 0.2643, 0.9977], ["O", 0.8976, 0.658, 0.3412], ["O", 0.364, 0.7383, 0.9038], ["O", 0.036, 0.8536, 0.818], ["Tm", 0.6889, 0.8212, 0.1659], ["O", 0.2662, 0.9622, 0.8931], ["O", 0.5956, 0.6283, 0.518], ["O", 0.7713, 0.5924, 0.7076], ["O", 0.9631, 0.4305, 0.2787], ["Tm", 0.1848, 0.3369, 0.6461], ["O", 0.5049, 0.8419, 0.6835], ["O", 0.825, 0.7185, 0.0413], ["O", 0.7174, 0.1806, 0.5387], ["Ta", 0.1205, 0.769, 0.6827], ["O", 0.8051, 0.897, 0.3047], ["O", 0.9622, 0.2136, 0.1141], ["Ta", 0.0788, 0.2917, 0.2195], ["O", 0.2015, 0.4015, 0.3307], ["O", 0.3911, 0.275, 0.9561], ["Tm", 0.7277, 0.5708, 0.37], ["O", 0.163, 0.659, 0.807], ["O", 0.1474, 0.1984, 0.925], ["O", 0.3238, 0.2556, 0.5183], ["O", 0.5646, 0.3191, 0.7443], ["O", 0.2795, 0.7425, 0.6155], ["O", 0.7649, 0.1376, 0.2844], ["Tm", 0.9421, 0.5654, 0.1124], ["O", 0.3875, 0.8411, 0.3931], ["O", 0.7324, 0.8028, 0.805], ["O", 0.6058, 0.6779, 0.2657], ["O", 0.8657, 0.4753, 0.9533], ["Tm", 0.9222, 0.4688, 0.6867], ["O", 0.0377, 0.9246, 0.3514], ["Tm", 0.5125, 0.197, 0.5908], ["Tm", 0.2123, 0.8498, 0.2955], ["Tm", 0.2908, 0.1067, 0.0324], ["O", 0.5351, 0.3622, 0.4765], ["Ta", 0.4544, 0.6651, 0.0352], ["Tm", 0.4434, 0.6657, 0.3733], ["O", 0.7081, 0.413, 0.2591], ["Tm", 0.8207, 0.2985, 0.3762], ["O", 0.2942, 0.9561, 0.1578], ["Tm", 0.6413, 0.1127, 0.1312], ["O", 0.3501, 0.5216, 0.515], ["Ta", 0.3705, 0.3906, 0.4173], ["O", 0.8426, 0.2955, 0.7355], ["O", 0.0109, 0.697, 0.5731], ["Tm", 0.5549, 0.3865, 0.1465], ["O", 0.3416, 0.5243, 0.0164], ["O", 0.5767, 0.9683, 0.2477], ["O", 0.7937, 0.4433, 0.5142], ["O", 0.9151, 0.0847, 0.8348], ["O", 0.5, 0.0626, 0.9863], ["O", 0.5529, 0.6089, 0.76], ["Tm", 0.949, 0.2851, 0.9228], ["O", 0.6723, 0.0897, 0.7725], ["O", 0.4343, 0.1032, 0.7525], ["O", 0.1048, 0.6698, 0.104], ["Tm", 0.1622, 0.8068, 0.9761], ["Tm", 0.2275, 0.3882, 0.9241], ["Ta", 0.5259, 0.2086, 0.8744], ["O", 0.5009, 0.0434, 0.4801], ["O", 0.0258, 0.9296, 0.0522], ["O", 0.3682, 0.7068, 0.1752], ["O", 0.4249, 0.4794, 0.2704], ["Tm", 0.3556, 0.9259, 0.5603]]}, "structure_after_r2scan": {"lattice_angstrom": [[10.736, -0.029, -0.009], [-0.029, 11.187, -0.082], [-0.009, -0.082, 10.831]], "sites_fractional": [["Tm", 0.2239, 0.5483, 0.2134], ["O", 0.5768, 0.7697, 0.0095], ["Tm", 0.7107, 0.6259, 0.9048], ["O", 0.1437, 0.9434, 0.628], ["O", 0.0732, 0.4435, 0.6121], ["O", 0.78, 0.9745, 0.0722], ["Tm", 0.926, 0.7778, 0.4019], ["Ta", 0.6639, 0.7363, 0.6471], ["Tm", 0.0815, 0.0693, 0.4816], ["Tm", 0.0191, 0.5088, 0.4439], ["Tm", 0.6867, 0.4414, 0.629], ["Tm", 0.8579, 0.9078, 0.912], ["Tm", 0.0993, 0.0483, 0.8091], ["O", 0.2217, 0.2449, 0.1327], ["O", 0.8717, 0.0483, 0.5419], ["O", 0.5876, 0.5319, 0.036], ["Tm", 0.4085, 0.0295, 0.31], ["O", 0.0987, 0.4453, 0.1009], ["Ta", 0.8394, 0.1636, 0.6717], ["O", 0.2746, 0.0724, 0.4562], ["O", 0.7613, 0.8196, 0.529], ["O", 0.2962, 0.4363, 0.7904], ["O", 0.0553, 0.3696, 0.858], ["O", 0.1006, 0.6568, 0.3434], ["Tm", 0.9391, 0.0272, 0.1922], ["O", 0.0173, 0.1904, 0.3366], ["Tm", 0.4818, 0.8758, 0.8659], ["Tm", 0.3593, 0.6028, 0.7484], ["O", 0.0395, 0.1716, 0.6541], ["Tm", 0.7094, 0.9952, 0.4231], ["O", 0.4675, 0.1775, 0.1939], ["O", 0.6779, 0.2378, 0.9814], ["O", 0.8342, 0.655, 0.2715], ["O", 0.3651, 0.7112, 0.9321], ["O", 0.025, 0.8561, 0.8087], ["Tm", 0.7106, 0.8076, 0.1686], ["O", 0.2838, 0.9439, 0.8825], ["O", 0.6085, 0.6303, 0.5028], ["O", 0.7903, 0.6001, 0.711], ["O", 0.9485, 0.4174, 0.2737], ["Tm", 0.1791, 0.3093, 0.6962], ["O", 0.5185, 0.8344, 0.6596], ["O", 0.8404, 0.7335, 0.0197], ["O", 0.7256, 0.2356, 0.5374], ["Ta", 0.1132, 0.7752, 0.6757], ["O", 0.827, 0.8967, 0.2968], ["O", 0.9599, 0.2192, 0.1021], ["Ta", 0.0738, 0.2993, 0.2095], ["O", 0.1901, 0.4062, 0.3531], ["O", 0.4286, 0.2688, 0.9604], ["Tm", 0.6876, 0.5404, 0.3362], ["O", 0.1281, 0.6553, 0.8048], ["O", 0.2106, 0.1878, 0.8733], ["O", 0.3245, 0.2892, 0.5541], ["O", 0.5673, 0.3198, 0.7412], ["O", 0.2858, 0.7628, 0.6548], ["O", 0.7699, 0.1222, 0.2815], ["Tm", 0.9451, 0.5896, 0.1142], ["O", 0.3486, 0.8488, 0.4068], ["O", 0.7118, 0.8111, 0.8054], ["O", 0.5751, 0.6746, 0.2375], ["O", 0.8597, 0.4964, 0.9513], ["Tm", 0.9746, 0.5158, 0.7658], ["O", 0.0522, 0.925, 0.3463], ["Tm", 0.5168, 0.2075, 0.5774], ["Tm", 0.1992, 0.8259, 0.2651], ["Tm", 0.3225, 0.0976, 0.0218], ["O", 0.5338, 0.3872, 0.4873], ["Ta", 0.4632, 0.6486, 0.0763], ["Tm", 0.4457, 0.6892, 0.395], ["O", 0.6748, 0.3717, 0.2436], ["Tm", 0.8108, 0.2898, 0.3585], ["O", 0.2871, 0.9612, 0.1605], ["Tm", 0.6412, 0.0978, 0.1292], ["O", 0.345, 0.5632, 0.5291], ["Ta", 0.3612, 0.418, 0.4495], ["O", 0.8371, 0.3332, 0.7322], ["O", 0.0065, 0.6904, 0.5707], ["Tm", 0.5093, 0.3631, 0.1283], ["O", 0.3545, 0.5016, 0.0635], ["O", 0.5847, 0.9475, 0.2513], ["O", 0.8149, 0.4649, 0.4724], ["O", 0.9047, 0.103, 0.8376], ["O", 0.5193, 0.0404, 0.9637], ["O", 0.5604, 0.6074, 0.7503], ["Tm", 0.8783, 0.2983, 0.9357], ["O", 0.6878, 0.1103, 0.7443], ["O", 0.4422, 0.1021, 0.7327], ["O", 0.1153, 0.6974, 0.1101], ["Tm", 0.1633, 0.8069, 0.9606], ["Tm", 0.233, 0.3679, 0.9609], ["Ta", 0.5506, 0.1919, 0.8528], ["O", 0.5229, 0.0395, 0.4838], ["O", 0.0369, 0.9541, 0.0248], ["O", 0.3487, 0.6992, 0.2091], ["O", 0.4226, 0.4803, 0.2939], ["Tm", 0.3577, 0.9487, 0.5852]]}, "run_times": ["r²SCAN and HSE06 on the channel in our DFT code, 2 runs (3 to 12 atoms): 8 to 30 s each on 16 vCPUs (AMD EPYC, Intel Xeon).", "melt, quench and vibrations of the glass with PET-MAD, 6 runs (97 atoms): 732 to 1,465 s each on 4 vCPUs (AMD EPYC, Intel Xeon).", "r²SCAN relaxation of the glass in our DFT code, 6 runs (97 atoms): 130 to 481 s each on 16 vCPUs (AMD EPYC, Intel Xeon).", "levels of the glass in our DFT code, once with HSE06 and twice with dielectric-dependent PBE0, 6 runs (97 atoms): 181 to 296 s each on 16 vCPUs (AMD EPYC).", "melt and quench of the film with PET-MAD, 16 runs (120 atoms): 711 to 1,988 s each on 4 vCPUs (AMD EPYC, Intel Xeon).", "relaxation of the sheet on the film with PET-MAD and D3, 16 runs (156 atoms): 234 to 1,237 s each on 4 vCPUs (AMD EPYC, Intel Xeon).", "r²SCAN+rVV10 relaxation of the stack in our DFT code, 16 runs (156 atoms): 74 to 177 s each on 16 vCPUs (AMD EPYC, Intel Xeon)."]}